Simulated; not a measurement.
{"formula": "SrRe2O8", "space_group": "P-3m1", "property": "spin–orbit splittings at the band edges", "method": {"name": "r²SCAN with spin–orbit coupling", "program": "dft", "known_error": "In our tests on 11 semiconductors with no atom heavier than tellurium, r²SCAN's split-off energies were typically 5% under the measured ones (in Carrier and Wei, arXiv:cond-mat/0403409), while its gaps are usually too narrow, and its spin splittings have had only one test against measurement (Sakano et al., arXiv:1205.3005)."}, "notes": ["The bands, and so the gap, were made self-consistent with spin–orbit coupling, with no atom moved.", "The crystal has an inversion, which with time reversal keeps every level twofold, so no band's spins are split.", "The remaining notes are on the crystal's structure and ground state.", "The gap in r²SCAN+rVV10 is typically 20 to 30% too narrow, by our tests."], "caution": "The crystal's structure or ground state is in some doubt; see the notes after the results.", "values": {"r²SCAN_gap_without_the_coupling_eV": 4.44, "r²SCAN_gap_with_the_coupling_eV": 4.41, "valence_top_at": "A", "conduction_bottom_at": "A", "valence_spin_splitting_meV": 0, "valence_spin_splitting_coefficient_α_eV_Å": 0, "conduction_spin_splitting_meV": 0, "conduction_spin_splitting_coefficient_α_eV_Å": 0}, "structure": {"cell": {"a": 6.567, "c": 4.841}, "sites": [["Sr", "1a", 0, 0, 0], ["Re", "2d", "1/3", "2/3", 0.3692], ["O", "2d", "1/3", "2/3", 0.7226], ["O", "6i", 0.1883, 0.8117, 0.2606]], "relaxed_in": "r²SCAN+rVV10", "starting_structure": "a calculated one, made by putting other elements into a structure from the Materials Project or the Crystallography Open Database and relaxing it with the learned potential PET-OMat"}, "ground_state": {"method": "r²SCAN+rVV10", "program": "dft", "energy_above_hull_meV_per_atom": 32, "magnetic_order": "none"}, "notes_on_the_results": {"notes": ["Without the coupling, neither edge is a threefold level that lies clear of the other bands, so no split-off energy is given.", "The remaining notes are on the crystal's structure and ground state.", "The crystal's relaxation moved far from the starting structure.", "The crystal lies 32 meV per atom above another structure of this formula, one built by analogy with a form of SrTc₂O₈, in space group R-3."]}, "run_times": {"this_property": ["r²SCAN single point, 2 runs (11 atoms): 7 s (60 k-points) and 13 s (243 k-points) on 4 vCPUs (Intel Xeon).", "r²SCAN single point with band energies, 3 runs (11 atoms, 60 k-points): from 9 s (bands at 12 k-points) to 20 s (bands at 70 k-points) on 4 vCPUs (Intel Xeon), summing to 40 s.", "r²SCAN+SOC single point with band energies (11 atoms, 60 k-points, with a search for the band edges over many further k-points): 6 s on 16 vCPUs (AMD EPYC).", "Together these used 5.6 vCPU-minutes."]}}